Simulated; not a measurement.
{"formula": "K5HCl4", "space_group": "R-3m", "property": "Bader charges", "method": {"name": "r²SCAN+rVV10, with Bader's analysis of the density", "program": "our DFT code", "known_error": "In our tests on over 100 crystals, our DFT code's and VASP's mean charges of an element differed by 0.01 e in the median, and by about 0.3 e at most, in perchlorates, where our DFT code's match a calculation with all the electrons."}, "notes": ["A Bader charge is not an oxidation state: in a salt it's usually smaller, and in an alloy it also counts how the atoms share the space.", "Our own script averages the atoms' charges, and gives any maximum of the density on a bond between two like atoms of a non-metal or metalloid to those atoms.", "The remaining notes are on the crystal's structure and ground state.", "The gap in r²SCAN+rVV10 is typically 20 to 30% too narrow, by our tests."], "values": {"mean_charges_e": {"K": 0.84, "H": -0.79, "Cl": -0.85}, "mean_basin_volumes_Å3": {"K": 21.9, "H": 24.0, "Cl": 38.7}}, "structure": {"cell": {"a": 4.334, "c": 53.247}, "sites": [["K", "3a", 0, 0, 0], ["K", "6c", 0, 0, 0.1955], ["K", "6c", 0, 0, 0.4023], ["H", "3b", 0, 0, 0.5], ["Cl", "6c", 0, 0, 0.1034], ["Cl", "6c", 0, 0, 0.2989]], "relaxed_in": "r²SCAN+rVV10", "starting_structure": "a calculated one from the Alexandria database"}, "ground_state": {"method": "r²SCAN+rVV10", "program": "our DFT code", "energy_above_hull_meV_per_atom": 8, "magnetic_order": "none"}, "run_times": {"this_property": ["Our DFT code, r²SCAN+rVV10 single point with Bader charges (10 atoms, 169 k-points): 14 s on 4 vCPUs (AMD EPYC)."]}}